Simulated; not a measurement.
{"material": "amorphous SiO₂/largely crystalline HfO₂ with an oxide layer of 75% Sr and 25% Ba", "family": "dipole layers between amorphous silica and largely crystalline hafnia", "design": {"dopant": "Ba", "codopant": "Sr", "share": 75}, "added_cations_1e14_per_cm2": {"Ba": 1.81, "Sr": 5.44}, "method": "Learned potentials made this structure. NEP89 quenched the two films, and PET-MAD relaxed them, and then, with every mass set to 25 u, melted the middle of the stack at 5000 K, held it at 3200 K for 4.5 ps, cooled it to 1400 K in 9 ps and then to 100 K, and relaxed it. r²SCAN at 500 eV (PAW, Γ point, dipole correction) then relaxed it for up to 12 steps, towards 0.12 eV/Å. Atoms tagged 0 stayed where the potentials put them, and those tagged 2 moved as one body. The undoped stacks' and crystalline oxides' values were calculated beforehand in the DFT code, with the same PAW files. A threshold shift is the vacuum step of a blank, which is the same stack with a layer of HfO₂, less this stack's.", "check_against_measurements": "This method missed its check: for six elements, differences between mean shifts were 0.32 V off, where 0.25 was allowed and predicting no change gives 0.44. That supports a large change's direction, and not its size. The other quantities are unchecked. No measured shift was compared for Ba. Measured with Sr alone, in other stacks: the most negative of five caps of unknown dose (Kirsch et al., Applied Physics Letters, 2008), whose shifts were 0.25 to 0.6 V in size (Sivasubramani et al., VLSI Symposium 2007).", "limits": "There is no silicon channel, gate metal or fixed charge, and the layer was put at the interface by hand. The potentials have no explicit long-range electrostatics. PET-MAD's energies favour large dipoles more than r²SCAN's do, so it probably exaggerates differences between layers. The slab's free faces can set its gap. The melt's height is fixed by an assumed volume for each oxide, which the added thickness mostly repeats.", "note": "This is one small glass. Its step scatters from glass to glass by 0.6 to 1.2 V, depending on the layer, so only the mean of many is a prediction. A state's shares are as the DFT code divides it among the atoms, and another division would give other shares.", "zero_of_the_shifts": "The blank only adds HfO₂ to HfO₂, which should shift nothing, yet its vacuum step lies 0.26 ± 0.05 V from that of the stack with no layer, for an unknown cause. So the zero of these shifts is unsure by about that much, and those from the blank were mostly more negative than the measured ones.", "threshold_shift_of_all_cells_V": {"mean": -1.08, "standard_error": 0.088, "cells": 127, "mean_from_the_stack_with_no_layer": -0.823}, "r2SCAN": {"vacuum_step_hafnia_less_silica_eV": 0.085, "slab_gap_eV": 3.871, "highest_filled_state_shares": {"O": 0.95, "Si": 0.0, "Hf": 0.04, "Sr": 0.0, "Ba": 0.0}, "lowest_empty_state_shares": {"O": 0.68, "Si": 0.21, "Hf": 0.01, "Sr": 0.09, "Ba": 0.01}, "threshold_shift_V": -1.547, "largest_force_left_eV_per_angstrom": 0.314, "dopants": {"Ba": {"effective_coordination_number": 6.26, "oxygen_bond_angstrom": 2.757, "share_of_its_oxygens_on_Si": 0.79, "share_of_its_oxygens_on_Hf": 0.43}, "Sr": {"effective_coordination_number": 5.17, "oxygen_bond_angstrom": 2.502, "share_of_its_oxygens_on_Si": 0.69, "share_of_its_oxygens_on_Hf": 0.48}}, "Si_O_Si_bridges": 40, "oxygens_on_one_Si": 16, "O_O_bonds": 0}, "structure_from_the_learned_potentials": {"cell_angstrom": [10.5, 10.5, 29.0], "elements": "O Si O O O O O O O O O O O Si Si Si O O Si Si O O O O Si Si O Si Si O Si O Si O O O O Si O Si Si O O O Si O O O O O Si O O O O O O O Si O Si O Si O O Si Si Si Si O O O Hf O O Hf Hf O O O O O O O O O O O O Hf O O O Hf O Hf O O O O O O Hf O Hf O O Hf Hf Hf O O Hf O O O Hf Hf O O O O Hf O Hf Hf O Hf O Hf O Hf O O Hf Hf O O O Hf O O O Hf Sr Sr O O Sr O O O O Sr Ba O Sr O Sr Ba", "tags": "0110011100010000110011011111000110010011100000101001011000011110001100111112112222211121222111121121222111221121222211221121212211222112221112121111111111111111", "positions_angstrom": [[9.02, 7.674, 5.95], [8.217, 9.02, 11.58], [5.177, 8.962, 15.149], [6.569, 7.898, 8.56], [5.704, 0.952, 7.602], [5.527, 6.144, 14.802], [8.316, 7.729, 10.48], [2.674, 1.626, 9.713], [7.184, 9.766, 6.012], [5.627, 4.313, 5.384], [6.888, 3.154, 7.269], [10.004, 0.883, 15.574], [9.786, 10.264, 5.91], [10.114, 6.482, 6.288], [3.222, 9.884, 6.23], [6.782, 3.162, 5.64], [0.857, 7.567, 10.607], [10.188, 7.058, 12.779], [4.653, 4.762, 6.65], [9.652, 3.538, 5.925], [5.554, 5.848, 10.153], [3.277, 6.956, 10.554], [3.261, 10.345, 7.782], [5.774, 2.474, 9.657], [9.386, 2.461, 15.568], [2.176, 7.798, 9.685], [2.248, 9.461, 9.749], [1.688, 8.759, 14.477], [9.175, 4.836, 8.547], [6.327, 1.685, 5.15], [5.993, 0.391, 6.078], [7.953, 2.3, 16.353], [0.25, 8.316, 11.974], [0.166, 2.249, 5.783], [3.303, 5.57, 6.225], [5.241, 7.747, 12.738], [5.41, 5.811, 7.616], [2.508, 6.942, 6.642], [1.198, 9.202, 12.959], [4.549, 1.346, 13.337], [7.815, 8.679, 9.246], [2.224, 7.022, 8.235], [3.272, 8.268, 6.15], [9.987, 6.098, 7.88], [8.67, 9.215, 6.441], [1.891, 0.118, 5.609], [7.37, 9.877, 10.348], [4.352, 3.371, 7.486], [3.697, 1.865, 14.563], [10.084, 5.055, 5.478], [0.534, 0.724, 6.312], [9.653, 4.362, 9.991], [1.067, 7.062, 5.931], [1.474, 2.891, 11.794], [3.952, 2.004, 11.886], [8.748, 9.251, 8.062], [8.274, 3.358, 5.069], [9.363, 3.619, 7.508], [5.638, 2.512, 8.075], [6.131, 1.493, 13.188], [4.439, 8.753, 13.744], [9.353, 2.915, 14.014], [4.121, 5.58, 10.844], [4.597, 10.316, 5.51], [0.81, 0.624, 7.942], [6.348, 6.304, 8.815], [2.815, 2.736, 10.978], [5.604, 6.189, 13.195], [2.168, 0.381, 8.832], [7.698, 5.417, 8.81], [7.721, 8.945, 13.056], [3.238, 4.253, 10.409], [7.601, 7.361, 18.509], [4.415, 5.331, 12.416], [9.398, 9.714, 17.866], [2.072, 0.838, 23.499], [1.988, 10.422, 19.803], [0.306, 9.078, 20.352], [3.821, 7.236, 23.93], [3.821, 10.044, 23.871], [7.32, 10.045, 23.879], [7.323, 1.987, 23.929], [3.822, 4.794, 23.876], [7.394, 7.845, 16.509], [5.922, 0.763, 17.693], [6.067, 6.104, 17.951], [9.062, 4.841, 21.923], [9.017, 3.256, 18.535], [9.07, 7.562, 22.115], [9.071, 0.84, 23.501], [5.57, 10.089, 21.917], [7.249, 3.572, 20.241], [7.06, 5.667, 12.79], [5.503, 10.225, 19.438], [7.306, 6.072, 20.1], [2.072, 6.088, 23.503], [4.232, 10.192, 12.959], [3.406, 6.939, 16.898], [9.06, 10.089, 21.917], [0.01, 3.342, 16.39], [7.319, 4.796, 23.884], [5.57, 4.84, 21.922], [5.573, 0.839, 23.503], [1.604, 6.528, 19.05], [5.602, 4.876, 19.688], [3.663, 8.971, 20.305], [3.821, 1.984, 23.929], [0.322, 3.425, 22.403], [0.458, 2.701, 18.372], [3.247, 7.685, 18.755], [2.069, 4.836, 21.921], [7.407, 0.864, 19.718], [3.823, 8.674, 22.4], [2.072, 2.31, 22.111], [5.572, 7.561, 22.117], [2.069, 10.085, 21.916], [0.591, 10.031, 16.794], [8.909, 4.817, 19.829], [0.319, 10.044, 23.869], [0.322, 7.236, 23.929], [3.777, 0.802, 19.394], [0.224, 1.138, 19.785], [0.322, 8.673, 22.399], [4.006, 6.144, 19.829], [7.322, 3.43, 22.406], [9.158, 10.203, 19.814], [7.323, 7.238, 23.931], [3.822, 3.425, 22.403], [5.207, 8.612, 18.219], [7.16, 2.325, 18.306], [0.323, 1.985, 23.928], [9.07, 6.091, 23.506], [5.574, 2.312, 22.117], [7.493, 8.82, 19.996], [5.328, 7.286, 16.44], [5.573, 6.09, 23.507], [9.072, 2.313, 22.115], [0.32, 4.795, 23.874], [3.041, 7.952, 14.096], [2.332, 4.872, 19.874], [3.907, 3.666, 20.332], [2.072, 7.559, 22.113], [0.378, 3.955, 20.192], [7.321, 8.679, 22.403], [0.947, 5.943, 16.885], [0.6, 5.141, 11.53], [5.597, 3.494, 18.186], [1.495, 1.137, 17.609], [8.389, 6.979, 14.39], [0.578, 8.098, 15.483], [9.762, 9.526, 11.482], [2.061, 3.876, 18.126], [9.241, 6.203, 18.364], [1.217, 1.528, 13.821], [7.52, 3.332, 11.889], [1.986, 10.151, 15.223], [5.117, 0.307, 10.444], [1.907, 9.186, 18.182], [3.82, 2.055, 17.193], [7.277, 10.427, 15.438]]}, "structure_after_r2SCAN": {"cell_angstrom": [10.5, 10.5, 29.0], "elements": "O Si O O O O O O O O O O O Si Si Si O O Si Si O O O O Si Si O Si Si O Si O Si O O O O Si O Si Si O O O Si O O O O O Si O O O O O O O Si O Si O Si O O Si Si Si Si O O O Hf O O Hf Hf O O O O O O O O O O O O Hf O O O Hf O Hf O O O O O O Hf O Hf O O Hf Hf Hf O O Hf O O O Hf Hf O O O O Hf O Hf Hf O Hf O Hf O Hf O O Hf Hf O O O Hf O O O Hf Sr Sr O O Sr O O O O Sr Ba O Sr O Sr Ba", "tags": "0110011100010000110011011111000110010011100000101001011000011110001100111112112222211121222111121121222111221121222211221121212211222112221112121111111111111111", "positions_angstrom": [[9.02, 7.674, 5.95], [8.289, 8.998, 11.571], [5.552, 9.464, 14.886], [6.569, 7.898, 8.56], [5.704, 0.952, 7.602], [5.752, 6.604, 14.68], [8.359, 7.705, 10.459], [2.73, 1.636, 9.713], [7.184, 9.766, 6.012], [5.627, 4.313, 5.384], [6.888, 3.154, 7.269], [10.267, 1.644, 15.203], [9.786, 10.264, 5.91], [10.114, 6.482, 6.288], [3.222, 9.884, 6.23], [6.782, 3.162, 5.64], [0.855, 7.461, 10.574], [10.333, 7.173, 12.894], [4.653, 4.762, 6.65], [9.652, 3.538, 5.925], [5.59, 5.854, 10.163], [3.381, 7.104, 10.485], [3.261, 10.345, 7.782], [5.793, 2.497, 9.637], [9.652, 3.204, 15.183], [2.157, 7.8, 9.675], [2.167, 9.461, 9.71], [1.932, 9.292, 14.171], [9.175, 4.836, 8.547], [6.327, 1.685, 5.15], [5.993, 0.391, 6.078], [8.25, 3.068, 15.995], [0.358, 8.319, 11.919], [0.166, 2.249, 5.783], [3.303, 5.57, 6.225], [5.306, 8.037, 12.526], [5.41, 5.811, 7.616], [2.508, 6.942, 6.642], [1.517, 9.215, 12.596], [4.895, 1.604, 13.156], [7.829, 8.663, 9.252], [2.224, 7.022, 8.235], [3.272, 8.268, 6.15], [9.987, 6.098, 7.88], [8.67, 9.215, 6.441], [1.891, 0.118, 5.609], [7.413, 9.856, 10.347], [4.352, 3.371, 7.486], [4.326, 2.265, 14.476], [10.084, 5.055, 5.478], [0.534, 0.724, 6.312], [9.622, 4.327, 9.979], [1.067, 7.062, 5.931], [1.623, 3.018, 11.8], [4.15, 2.272, 11.798], [8.748, 9.251, 8.062], [8.274, 3.358, 5.069], [9.363, 3.619, 7.508], [5.638, 2.512, 8.075], [6.462, 1.609, 12.846], [4.685, 9.11, 13.593], [9.551, 3.835, 13.69], [4.128, 5.701, 10.846], [4.597, 10.316, 5.51], [0.81, 0.624, 7.942], [6.348, 6.304, 8.815], [2.913, 2.847, 10.92], [5.686, 6.506, 13.067], [2.168, 0.381, 8.832], [7.698, 5.417, 8.81], [7.825, 8.935, 13.052], [3.32, 4.365, 10.349], [8.095, 8.016, 18.208], [4.428, 5.588, 12.437], [9.8, 10.384, 17.517], [2.568, 1.55, 23.171], [2.474, 11.125, 19.546], [0.804, 9.798, 20.022], [4.317, 7.949, 23.603], [4.317, 10.756, 23.544], [7.816, 10.758, 23.551], [7.819, 2.699, 23.602], [4.318, 5.506, 23.549], [7.783, 8.411, 16.219], [6.406, 1.414, 17.426], [6.542, 6.75, 17.7], [9.558, 5.553, 21.595], [9.501, 3.921, 18.165], [9.567, 8.274, 21.788], [9.567, 1.552, 23.174], [6.066, 10.801, 21.59], [7.75, 4.262, 19.911], [7.086, 5.911, 12.606], [5.968, 10.88, 19.136], [7.828, 6.764, 19.802], [2.568, 6.8, 23.176], [4.413, 10.508, 12.782], [3.789, 7.564, 16.703], [9.557, 10.801, 21.59], [0.359, 4.094, 15.926], [7.816, 5.508, 23.557], [6.067, 5.552, 21.594], [6.069, 1.551, 23.175], [1.992, 7.231, 18.8], [6.075, 5.58, 19.401], [4.142, 9.685, 19.989], [4.318, 2.697, 23.601], [0.818, 4.137, 22.076], [0.935, 3.409, 17.884], [3.601, 8.389, 18.498], [2.565, 5.548, 21.593], [7.929, 1.563, 19.42], [4.32, 9.386, 22.073], [2.568, 3.022, 21.784], [6.068, 8.274, 21.79], [2.565, 10.797, 21.588], [0.982, 10.733, 16.434], [9.405, 5.468, 19.499], [0.816, 10.756, 23.541], [0.819, 7.949, 23.601], [4.235, 1.506, 19.082], [0.77, 1.794, 19.22], [0.818, 9.386, 22.072], [4.45, 6.844, 19.495], [7.818, 4.142, 22.078], [9.626, 10.891, 19.47], [7.819, 7.95, 23.604], [4.318, 4.137, 22.075], [5.619, 9.278, 17.924], [7.632, 3.007, 17.999], [0.82, 2.697, 23.6], [9.566, 6.803, 23.179], [6.07, 3.024, 21.79], [7.978, 9.517, 19.663], [5.701, 7.903, 16.25], [6.069, 6.802, 23.179], [9.568, 3.025, 21.787], [0.817, 5.507, 23.547], [3.304, 8.421, 14.129], [2.788, 5.551, 19.539], [4.373, 4.366, 19.993], [2.568, 8.271, 21.786], [0.864, 4.607, 19.84], [7.817, 9.391, 22.076], [1.365, 6.694, 16.572], [0.27, 5.012, 11.829], [6.089, 4.186, 17.903], [1.926, 1.991, 16.836], [8.469, 6.88, 14.383], [0.886, 8.807, 15.33], [9.828, 9.495, 11.442], [2.512, 4.613, 17.733], [9.703, 6.828, 17.995], [1.907, 2.586, 14.211], [7.399, 3.638, 11.52], [2.15, 10.804, 14.662], [5.172, 0.314, 10.403], [2.354, 10.006, 17.822], [4.367, 2.763, 16.968], [7.737, 10.888, 15.15]]}, "run_times": ["melt and quench of 2 cells with the learned potential PET-MAD, 64 runs (160 atoms): 2,636 to 7,212 s each on 4 vCPUs (AMD EPYC, Intel Xeon).", "r²SCAN relaxation, 127 runs (160 atoms): 93 to 1,221 s each on 16 vCPUs (AMD EPYC, Intel Xeon).", "HSE06 single point, 4 runs (160 atoms): 686 to 1,504 s each on 16 vCPUs (AMD EPYC, Intel Xeon)."]}